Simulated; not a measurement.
{"formula": "BaCaSe2", "space_group": "R-3m", "property": "effective masses", "method": {"name": "r²SCAN+rVV10 without spin–orbit coupling or phonons, as the bare bands' conductivity masses, averaged over each edge's carriers at 300 K", "program": "The DFT code and BoltzTraP2 26.3.1", "known_error": "In our tests against HSE06 with spin–orbit coupling, r²SCAN's mean masses were 8% off for the electrons of 12 semiconductors and 13% off for the holes of nine, which were mostly too light."}, "notes": ["A carrier's mass is the harmonic mean over directions.", "The distance to the next band is the least at one k-point, among the states within 0.1 eV of the edge.", "Coordinates of k are in the reciprocal axes of the conventional cell.", "The remaining notes are on the crystal's structure and ground state.", "The gap in r²SCAN+rVV10 is typically 20 to 30% too narrow, by our tests."], "structure": {"cell": {"a": 4.416, "c": 21.794}, "sites": [["Ba", "3a", 0, 0, 0], ["Ca", "3b", 0, 0, 0.5], ["Se", "6c", 0, 0, 0.241]], "relaxed_in": "r²SCAN+rVV10", "starting_structure": "a calculated one from the Alexandria database"}, "values": {"electron_mass_mₑ": 0.41, "electron_masses_by_direction_mₑ": {"in the ab plane": 0.42, "along c": 0.41}, "electron_density_of_states_mass_mₑ": 1.0, "effective_density_of_conduction_states_at_300_K_per_cm3": 2.6e+19, "conduction_bottom_at": "zone-boundary point k = (0, 0.5, 1)", "distance_to_the_next_conduction_band_eV": 2.69, "hole_mass_mₑ": 0.75, "hole_masses_by_direction_mₑ": {"in the ab plane": 0.85, "along c": 0.61}, "hole_density_of_states_mass_mₑ": 0.75, "effective_density_of_valence_states_at_300_K_per_cm3": 1.6e+19, "valence_top_at": "Γ", "distance_to_the_next_valence_band_eV": 0.03}, "ground_state": {"method": "r²SCAN+rVV10", "program": "dft", "energy_above_hull_meV_per_atom": 40, "magnetic_order": "none"}, "run_times": {"this_property": ["r²SCAN+rVV10 single point with band energies, 4 runs (4 atoms, 108 k-points): from 8 s (bands at 58 k-points) to 14 s (bands at 201 k-points) on 4 vCPUs (AMD EPYC), summing to 44 s.", "r²SCAN+rVV10 single point with band energies, 2 runs (4 atoms, 108 k-points, bands at 320 k-points): 6 to 8 s each on 16 vCPUs (AMD EPYC).", "BoltzTraP2, band interpolation and Boltzmann transport (4 atoms, 4 bands, 688 irreducible k-points): 36 s on 4 vCPUs (AMD EPYC).", "Together these used 9.1 vCPU-minutes."]}}